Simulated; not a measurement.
{"formula": "Ru2MoGe", "space_group": "P4/mmm", "property": "relaxed structure and formation energy", "method": {"name": "r²SCAN", "program": "dft", "known_error": "On alloys and other crystals with few anions or none in our tests, it missed measured formation enthalpies by 0.05 eV per atom and volumes by 1.5% on average. Its competing phases and elements may have used any of our builds. Put on one zero, their energies agreed within 0.13 meV per atom in nine of ten, but about one magnetic run in fifty ended in another state."}, "notes": ["A learned potential took the relaxation's first steps, and DFT finished it. No distortion of lower symmetry was looked for, except any that an order of spins or orbitals brings, so the crystal may be unstable against one.", "The hull is built from a list of measured and predicted phases of these elements, in the same method. Most of those were relaxed by a learned potential and then loosely by DFT, which in a few left the potential's cell as it was.", "In our tests the cohesive energies of 22 transition metals missed by 0.4 eV per atom on average, and a compound carries its elements' errors in proportion.", "The states at the Fermi level are averaged over about 0.1 eV.", "The formation energy is relative to hcp Ru, bcc Mo and diamond Ge.", "Our list of phases has no other structure of this formula, so none was compared."], "values": {"formation_energy_eV_per_atom": -0.094, "energy_above_hull_meV_per_atom": 69, "cohesive_energy_eV_per_atom": 5.62, "band_gap_eV": 0.0, "states_at_fermi_level_per_eV_per_atom": 0.62, "unenhanced_sommerfeld_coefficient_mJ_per_K2_per_mol_of_atoms": 1.46, "density_g_per_cm3": 10.99, "volume_Å3_per_atom": 14.01, "magnetic_order": "none", "dimensions_of_bonding": 3, "is_polar": false, "nearest_neighbours_Å": {"Ru–Ge": 2.55, "Ru–Mo": 2.74}, "neighbours": {"Ru": "4 Ge at 2.55 Å, 4 Mo at 2.74 Å and 5 Ru (4 at 2.91 and 1 at 3.00 Å)", "Mo": "8 Ru at 2.74 Å and 4 Mo at 2.91 Å", "Ge": "8 Ru at 2.55 Å and 4 Ge at 2.91 Å"}, "shortest_distances_of_other_pairs_Å": {"Mo–Ge": 3.31}, "lowest_mixture_of_other_formulas": [{"formula": "MoRu3", "space_group": "P6_3/mmc", "share_of_atoms": 0.483, "formation_energy_eV_per_atom": -0.05, "structure_is_from": "the Materials Project"}, {"formula": "Ru2Ge3", "space_group": "Pbcn", "share_of_atoms": 0.345, "formation_energy_eV_per_atom": -0.326, "structure_is_from": "the Materials Project"}, {"formula": "Mo3Ge", "space_group": "Pm-3n", "share_of_atoms": 0.172, "formation_energy_eV_per_atom": -0.155, "structure_is_from": "the Materials Project"}], "energy_above_that_mixture_meV_per_atom": 69}, "structure": {"cell": {"a": 2.908, "c": 6.626}, "sites": [["Ru", "2g", 0, 0, 0.2732], ["Mo", "1c", 0.5, 0.5, 0], ["Ge", "1d", 0.5, 0.5, 0.5]], "relaxed_in": "r²SCAN", "before_relaxation": {"source": "a calculated one from the Alexandria database", "space_group": "P4/mmm", "cell": {"a": 2.937, "c": 6.673}, "sites": [["Ru", "2g", 0, 0, 0.2718], ["Mo", "1c", 0.5, 0.5, 0], ["Ge", "1d", 0.5, 0.5, 0.5]]}}, "notes_on_the_results": {"notes": ["No lower state came from starting with parallel or opposed spins."]}, "run_times": {"relaxation_and_ground_state": ["The learned potential PET-MAD, first guess at the structure, which DFT may not use (4 atoms): 9 s on 4 vCPUs (Intel Xeon).", "r²SCAN single point, 9 runs: from 4 s (4 atoms, 576 k-points, light settings) to 14 s (8 atoms, 288 k-points, spin-polarised, light settings) on 4 vCPUs (AMD EPYC), summing to 65 s.", "r²SCAN relaxation (4 atoms, 648 k-points, 4 steps): 6 s on 4 vCPUs (AMD EPYC).", "r²SCAN relaxation (4 atoms, 3,584 k-points, 5 steps): 9 s on 16 vCPUs (Intel Xeon).", "r²SCAN single point with band energies (4 atoms, 768 k-points, bands at 337 k-points): 7 s on 4 vCPUs (AMD EPYC).", "Together these used 8.2 vCPU-minutes."]}}